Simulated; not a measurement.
{"formula": "Sc8GaS4", "space_group": "I4/m", "property": "electric field gradients and quadrupole couplings", "method": {"name": "r²SCAN", "program": "dft", "known_error": "In our tests on 74 crystals, 83 quadrupole couplings of various elements lay typically 10% from the measured ones, and within 25% four times in five, though small ones can be far off."}, "notes": ["The gradients are for atoms at rest. Vzz is the tensor's principal value of largest size. A coupling is the size of eQVzz/h, for the isotope's tabulated quadrupole moment Q (Stone, IAEA, INDC(NDS)-0833, 2021). A site's number counts its element's sites in the structure's order."], "caution": "Some of these results are doubtful; see the notes after them.", "values": {"sites": {"Sc1": {"Vzz_1e21_V_per_m2": 2.86, "asymmetry": 0.72, "isotope": "45Sc", "quadrupole_coupling_size_MHz": 15.2, "highest_NQR_line_MHz": 3.08}, "Sc2": {"Vzz_1e21_V_per_m2": -1.06, "asymmetry": 0.84, "isotope": "45Sc", "quadrupole_coupling_size_MHz": 5.66, "highest_NQR_line_MHz": 1.12}, "Ga": {"Vzz_1e21_V_per_m2": 1.44, "asymmetry": 0.0, "Vzz_axis": "along c", "isotope": "69Ga", "quadrupole_coupling_size_MHz": 5.93, "highest_NQR_line_MHz": 2.97}, "S": {"Vzz_1e21_V_per_m2": 1.36, "asymmetry": 0.54, "isotope": "33S", "quadrupole_coupling_size_MHz": 2.27, "highest_NQR_line_MHz": 1.19}}}, "structure": {"cell": {"a": 12.053, "c": 3.594}, "sites": [["Sc", "8h", 0.049, 0.345, 0], ["Sc", "8h", 0.3402, 0.3781, 0], ["Ga", "2a", 0, 0, 0], ["S", "8h", 0.1553, 0.6932, 0]], "relaxed_in": "r²SCAN", "starting_structure": "a calculated one from the Alexandria database"}, "ground_state": {"method": "r²SCAN", "program": "dft", "energy_above_hull_meV_per_atom": 110, "magnetic_order": "none"}, "notes_on_the_results": {"notes": ["By Löwdin's projections, Ga's p orbital along the axis of Vzz holds 0.84 electrons, and the two across it 1.00 each on average. These counts move charge from anions to cations, so they compare only between sites with like neighbours, and to about 0.03 electron. In our tests an imbalance of under 0.2 electron followed the gradient poorly.", "At Sc1, Sc2 and S, a coarser mesh of k-points may change the gradient by up to a quarter, or by 0.04 × 10²¹ V/m² where it is small.", "Where the asymmetry is near 1, Vzz's sign and axis say little."]}, "run_times": {"this_property": ["r²SCAN single point with electric field gradients, 2 runs (13 atoms): 4 s (324 k-points) and 20 s (768 k-points) on 16 vCPUs.", "r²SCAN single point (13 atoms, 324 k-points): 13 s on 16 vCPUs (Intel Xeon).", "Together these used 9.9 vCPU-minutes."]}}